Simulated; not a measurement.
{"formula": "Tm2Te5", "space_group": "Cmcm", "property": "electric field gradients and quadrupole couplings", "method": {"name": "r²SCAN+rVV10", "program": "our DFT code", "known_error": "In our tests on 74 crystals, 83 quadrupole couplings of various elements lay typically 10% from the measured ones, and within 25% four times in five, though small ones can be far off."}, "notes": ["The gradients are for atoms at rest. Vzz is the tensor's principal value of largest size. A site's number counts its element's sites in the structure's order.", "Spin–orbit coupling is left out, which can move the gradients at and beside Te. In our tests it moved some heavy elements' by next to nothing, and Bi's in Bi₂Se₃ by over half.", "In our tests on five metals of lanthanides with 4f in the core, each relaxed in both codes, our DFT code's and VASP's gradients at atoms other than the lanthanide and Pt differed by up to a quarter, and small ones and their asymmetries by more.", "The remaining notes are on the crystal's structure and ground state.", "Tm is calculated as trivalent, with its 4f electrons held in the core, so their moment and levels are left out. Its PAW file is pslibrary's, regenerated with an added f projector that was set by agreement with VASP.", "The ground state's values with spin–orbit coupling are our DFT code's without it, plus the changes that VASP finds in r²SCAN, since our DFT code can't add it with our PAW files that hold 4f electrons in the core."], "caution": "Some of these results are doubtful; see the notes after them.", "structure": {"cell": {"a": 4.338, "b": 42.94, "c": 4.315}, "sites": [["Tm", "4c", 0, 0.0994, 0.25], ["Tm", "4c", 0, 0.3072, 0.25], ["Te", "4c", 0, 0.1733, 0.25], ["Te", "4c", 0, 0.3787, 0.25], ["Te", "4c", 0, 0.5434, 0.25], ["Te", "4c", 0, 0.7502, 0.25], ["Te", "4c", 0, 0.9567, 0.25]], "relaxed_in": "r²SCAN+rVV10", "starting_structure": "a calculated one from the Materials Project"}, "values": {"sites": {"Tm1": {"Vzz_1e21_V_per_m2": null}, "Tm2": {"Vzz_1e21_V_per_m2": null}, "Te1": {"Vzz_1e21_V_per_m2": -9.43, "asymmetry": 0.06, "Vzz_axis": "along b (towards a neighbouring Tm)"}, "Te2": {"Vzz_1e21_V_per_m2": -5.24, "asymmetry": 0.13, "Vzz_axis": "along b (towards a neighbouring Tm)"}, "Te3": {"Vzz_1e21_V_per_m2": -56.0, "asymmetry": 0.07, "Vzz_axis": "along b"}, "Te4": {"Vzz_1e21_V_per_m2": -33.3, "asymmetry": 0.01, "Vzz_axis": "along b"}, "Te5": {"Vzz_1e21_V_per_m2": -55.5, "asymmetry": 0.11, "Vzz_axis": "along b"}}}, "ground_state": {"method": "r²SCAN+rVV10", "program": "our DFT code", "energy_above_hull_meV_per_atom": 28, "magnetic_order_without_4f_moments": "none"}, "notes_on_the_results": {"notes": ["In 10²¹ V/m², Vzz comes out as −3.69 (asymmetry 0.00) at Tm1 and −4.74 (asymmetry 0.03) at Tm2. That isn't given as a value, since the 4f electrons are frozen as a round shell, which leaves out their own gradient.", "At Te2, a coarser mesh of k-points changes the gradient by 10%.", "By Löwdin's projections, Te3's p orbital along the axis of Vzz holds 1.67 electrons, and the two across it 1.23 each on average; Te4's p orbital along the axis of Vzz holds 1.58 electrons, and the two across it 1.30 each on average; Te5's p orbital along the axis of Vzz holds 1.67 electrons, and the two across it 1.23 each on average. These counts move charge from anions to cations, so they compare only between sites with like neighbours, and to about 0.03 electron. In our tests such counts followed large changes of a gradient, but not always those of about 10%."]}, "run_times": {"this_property": ["Our DFT code, r²SCAN+rVV10 single point with electric field gradients, 2 runs (14 atoms): 22 s (240 k-points) and 38 s (484 k-points) on 16 vCPUs (AMD EPYC).", "Our DFT code, r²SCAN+rVV10 single point (14 atoms, 240 k-points): 30 s on 16 vCPUs (AMD EPYC).", "Together these used 24 vCPU-minutes."]}}